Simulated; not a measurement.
{"formula": "Sr2SnSe5", "space_group": "P2_12_12", "property": "Mössbauer parameters", "of": {"nucleus": "119Sn"}, "method": {"name": "r²SCAN+rVV10", "program": "dft", "known_error": "In our tests its isomer shifts missed 27 measured ones by 0.12 mm/s on average, and its splittings were typically a quarter off, and too large for tin(II)."}, "notes": ["The parameters are for atoms at rest. Velocities are for the γ ray of 23.87 keV. The splitting has the sign of eQVzz, for the excited level's tabulated quadrupole moment Q of −132 mb (Stone, IAEA, INDC(NDS)-0833, 2021). A site's number counts its element's sites in the structure's order.", "The isomer shift is against CaSnO₃ or SnO₂, from the density at the nucleus by a straight line that is fitted to the measured shifts of 27 sites. How well it ranks similar crystals hasn't been tested.", "Spin–orbit coupling is left out, which can move the gradients at and beside Sn. In our tests it moved some heavy elements' by next to nothing, and Bi's in Bi₂Se₃ by over half.", "The remaining notes are on the crystal's structure and ground state.", "The gap in r²SCAN+rVV10 is typically 20 to 30% too narrow, by our tests."], "structure": {"cell": {"a": 12.113, "b": 16.569, "c": 8.609}, "sites": [["Sr", "4c", 0.1154, 0.1786, 0.2555], ["Sr", "4c", 0.1185, 0.1793, 0.758], ["Sr", "4c", 0.2461, 0.4305, 0.2426], ["Sr", "4c", 0.2484, 0.4292, 0.74], ["Sn", "4c", 0.0529, 0.6051, 0.5068], ["Sn", "4c", 0.09, 0.672, 0.9859], ["Se", "2a", 0, 0, 0.3462], ["Se", "2a", 0, 0, 0.8393], ["Se", "2b", 0, 0.5, 0.2789], ["Se", "2b", 0, 0.5, 0.727], ["Se", "4c", 0.0574, 0.8904, 0.5117], ["Se", "4c", 0.061, 0.8917, 0.0104], ["Se", "4c", 0.1208, 0.3255, 0.9954], ["Se", "4c", 0.1314, 0.3186, 0.4949], ["Se", "4c", 0.1267, 0.736, 0.7183], ["Se", "4c", 0.1317, 0.7488, 0.2328], ["Se", "4c", 0.2418, 0.0726, 0.5133], ["Se", "4c", 0.2462, 0.5697, 0.9875]], "relaxed_in": "r²SCAN+rVV10", "starting_structure": "a measured one from the Crystallography Open Database"}, "values": {"sites": {"Sn1": {"isomer_shift_mm_per_s": 1.59, "quadrupole_splitting_mm_per_s": 1.33, "Vzz_1e21_V_per_m2": -15.9, "asymmetry": 0.22, "Vzz_axis": "towards a neighbouring Se"}, "Sn2": {"isomer_shift_mm_per_s": 1.61, "quadrupole_splitting_mm_per_s": -0.87, "Vzz_1e21_V_per_m2": 10.4, "asymmetry": 0.23, "Vzz_axis": "at 71° to its shortest bond (to Se)"}}, "mean_isomer_shift_mm_per_s": 1.6}, "ground_state": {"method": "r²SCAN+rVV10", "program": "dft", "energy_above_hull_meV_per_atom": 0, "magnetic_order": "none"}, "notes_on_the_results": {"notes": ["By Löwdin's projections, Sn1's valence shell holds 1.26 s and 2.00 p electrons, of which the p orbital along the axis of Vzz holds 0.71 electrons, and the two across it 0.64 each on average; Sn2's valence shell holds 1.24 s and 2.04 p electrons, of which the p orbital along the axis of Vzz holds 0.64 electrons, and the two across it 0.70 each on average. These counts move charge from anions to cations, so they compare only between sites with like neighbours, and to about 0.03 electron. In our tests an imbalance of under 0.2 electron followed the gradient poorly. In a few test crystals an s electron was worth about +3.6 mm/s of shift, and a p electron −0.4."]}, "run_times": {"this_property": ["r²SCAN+rVV10 single point with electric field gradients (64 atoms, 45 k-points): 4.7 min on 16 vCPUs (Intel Xeon).", "r²SCAN+rVV10 single point (64 atoms, 45 k-points): 8.4 min on 16 vCPUs (Intel Xeon).", "Together these used 3.5 vCPU-hours."]}}